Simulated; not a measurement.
{"formula": "RbThTe2Cl", "space_group": "P2_1/m", "property": "refractive index and optical absorption", "method": {"name": "r²SCAN+rVV10 by independent particles, moved to HSE06's gap, without excitons, local fields, phonons or spin–orbit coupling", "program": "dft", "known_error": "In our tests on 54 crystals with direct gaps over 1.2 eV, it missed the refractive index measured below the gap by 3% on average, while Abbe numbers were about a quarter too high, and absorption near the edge was often only half the measured."}, "notes": ["If p, d or f levels of Te form a band edge, spin–orbit coupling mixes them, which can brighten a weak or forbidden transition, though not one that parity forbids, and can shrink the spread between polarisations.", "The onsets share the error of HSE06's gap. In our tests on 150 semiconductors to which it gave 1 to 4 eV, HSE06 missed the measured gap by 0.3 eV on average, and was up to about 1 eV too narrow in ionic ones.", "Coordinates of k are in the reciprocal axes of the conventional cell.", "The remaining notes are on the crystal's structure and ground state.", "The gap in r²SCAN+rVV10 is typically 20 to 30% too narrow, by our tests."], "caution": "Some of these results are doubtful; see the notes after them.", "values": {"refractive_index_at_long_wavelengths": 2.3, "electronic_permittivity": 5.27, "refractive_index_at_589_nm": 2.55, "refractive_index_at_589_nm_by_polarisation": {"at 5° from a": 2.26, "nearly perpendicular to the ab plane": 2.52, "along b": 2.84}, "birefringence_at_long_wavelengths": 0.357, "birefringence_at_589_nm": 0.577, "abbe_number": null, "onset_of_direct_absorption_at_1_per_μm_eV": 2.5, "onset_above_band_gap_eV": 0.23, "onset_of_direct_absorption_at_10_per_μm_eV": 2.77, "direct_absorption_at_589_nm_per_μm": 0, "efficiency_of_an_ideal_solar_cell_0.5_μm_thick_by_direct_absorption_percent": 10.6}, "structure": {"cell": {"a": 9.281, "b": 4.558, "c": 9.836, "beta": 105.24}, "sites": [["Rb", "2e", 0.223, 0.25, 0.3095], ["Th", "2e", 0.3305, 0.25, 0.8179], ["Te", "2e", 0.6401, 0.25, 0.3832], ["Te", "2e", 0.682, 0.25, 0.9585], ["Cl", "2e", 0.0328, 0.25, 0.7393]], "relaxed_in": "r²SCAN+rVV10", "starting_structure": "a calculated one from the Alexandria database"}, "ground_state": {"method": "r²SCAN+rVV10", "program": "dft", "energy_above_hull_meV_per_atom": 29, "magnetic_order": "none"}, "notes_on_the_results": {"notes": ["Every transition is moved up by 0.28 eV, which makes the least direct gap 2.40 eV, as in HSE06. The band gap in HSE06 is 2.27 eV, and without phonons nothing is absorbed between the two.", "The transition across r²SCAN+rVV10's least direct gap, at the zone-boundary point k = (0.5, 0, 0), is forbidden or nearly so: its Kane energy 2|p|²/m is under 0.01 eV. The first transition at that point whose mean Kane energy is 1 eV or more lies 0.36 eV higher.", "Some polarisation reaches 1 per μm at 2.47 eV, and at 2.94 eV all of them do, a spread of 0.47 eV. The first polarisation lies at 11° from c and the last at 7° from a, 71° apart.", "Up to 9 eV, the mean ε₂, smoothed by 0.1 eV, has peaks of 7.0 at 3.7 eV and 6.2 at 6.6 eV.", "The mean index rises by 0.3428 from 656 to 486 nm, for an Abbe number of 4.5, which doesn't count, since the crystal absorbs at or near those wavelengths.", "Sunlight (AM1.5G) offers 9.4 mA/cm² above the band gap of 2.27 eV, of which a film 500 nm thick on a mirror, with no reflection at its front, absorbs 5.9 by direct transitions. With only the radiative loss of a perfect absorber with that gap, a film's efficiency would be 10.6%.", "Spin–orbit coupling, which is left out, narrows the least direct gap by 0.25 eV, and may move the onsets by as much."]}, "run_times": {"this_property": ["HSE06 single point with band energies (10 atoms, 30 k-points, bands at 7 k-points): 54 s on 16 vCPUs (Intel Xeon).", "r²SCAN+rVV10 single point with independent-particle optics (10 atoms, 48 k-points, 152 bands, k·p interpolation between the k-points): 2.6 min on 4 vCPUs (Intel Xeon).", "r²SCAN+rVV10 single point with independent-particle optics (10 atoms, 48 k-points, 1 k-point for the optics, 47 empty bands): 69 s on 4 vCPUs (Intel Xeon).", "Together these used 29 vCPU-minutes."]}}